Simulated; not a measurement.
{"formula": "AlCl3", "space_group": "C2/m", "property": "lattice thermal conductivity", "of": {"temperature_K": 600}, "method": {"name": "the phonons' Boltzmann equation with three-phonon, four-phonon and isotope scattering, and wave-like tunnelling between branches, on forces from r²SCAN+rVV10", "program": "The DFT code, phono3py 4.13 and FourPhonon 1.3, with our own scripts for the force constants", "known_error": "In our test of r²SCAN+rVV10 near 300 K on 14 crystals of layers or chains, and none of molecules, it was typically a factor of 1.4 from the measured value, and mostly too high."}, "notes": ["The conductivity is a mean over directions, for the perfect lattice as it is at 0 K, whether or not that survives to this temperature.", "The force constants were fitted to the forces in 178 randomly displaced supercells, with Born charges found by perturbation theory with r²SCAN.", "Across weak bonds the value is the least sure: in three layered crystals, other random supercells moved it by 11 to 24%, and the ratio of the best direction to the worst by up to 37%.", "The strongest bonds set the cubic forces' share, which says little of a loosely held atom.", "The carriers' medians are weighted by the heat that each mode carries, and that of the free path needn't be the product of the other two. These medians follow whichever modes still carry the heat, so more scattering can raise them.", "The carriers' speed along a direction is only its part that way, and the figures that name no direction are of the mean.", "Branches are counted from the lowest at each wavevector.", "The phonons' mesh has 1,694 wavevectors, and a listed mode's share of the heat is that of all its equivalent wavevectors together. The modes nearest Γ also stand for the longer waves that the mesh misses, so their shares, and those of the lowest frequencies, depend on the mesh.", "Tunnelling between branches is in the conductivity, and is left out of the shares of the heat and of the medians.", "An element's sites are numbered in the order in which the structure lists them.", "Wavevectors q are in the reciprocal axes of the conventional cell.", "The remaining notes are on the crystal's structure and ground state.", "The gap of a halide in r²SCAN+rVV10 is typically 25 to 35% too narrow, by our tests."], "caution": "Some of these results are doubtful; see the notes after them.", "structure": {"cell": {"a": 5.924, "b": 10.254, "c": 6.12, "beta": 108.36}, "sites": [["Al", "4g", 0, 0.1665, 0], ["Cl", "4i", 0.2165, 0, 0.2294], ["Cl", "8j", 0.2478, 0.1783, 0.7727]], "relaxed_in": "r²SCAN+rVV10", "starting_structure": "a measured one from the Crystallography Open Database"}, "values": {"conductivity_W_per_m_K": 3.4, "conductivity_by_axis_W_per_m_K": {"a": 4.7, "b": 4.7, "c": 1.1}, "principal_conductivities_W_per_m_K": [0.65, 4.7, 4.7], "isotopically_pure_conductivity_W_per_m_K": 3.4, "conductivity_in_100_nm_grains_W_per_m_K": 2.8, "conductivity_by_axis_within_one_100_nm_grain_W_per_m_K": {"a": 3.9, "b": 3.9, "c": 0.89}, "frequency_below_which_heat_is_carried_in_100_nm_grains_cm-1": {"50%": 72, "90%": 195}, "percent_of_heat_by_the_lowest_three_branches_in_100_nm_grains": 71, "lattice_thermal_diffusivity_mm2_per_s": 1.8, "isochoric_heat_capacity_MJ_per_m3_K": 1.82, "heat_carriers": {"median_free_path_nm": 13, "median_speed_km_per_s": 2.9, "median_lifetime_ps": 3.9, "percent_of_heat_capacity_that_carries_half_the_heat": 2.3}, "heat_carriers_along_the_best_direction": {"median_speed_km_per_s": 2.5, "median_lifetime_ps": 3.8, "percent_of_heat_capacity_that_carries_half_the_heat": 1.5}, "heat_carriers_along_the_worst_direction": {"median_speed_km_per_s": 1.7, "median_lifetime_ps": 6.7, "percent_of_heat_capacity_that_carries_half_the_heat": 0.31}, "frequency_below_which_heat_is_carried_cm-1": {"50%": 64, "90%": 181}, "percent_of_heat_by_frequency_cm-1": {"0 to 25": 7, "25 to 50": 29, "50 to 75": 22, "75 to 100": 14, "100 to 125": 7, "125 to 150": 4, "150 to 175": 6, "175 to 200": 3, "200 to 225": 2, "225 to 250": 2, "over 250": 3}, "percent_of_heat_by_branch": {"1": 17, "2": 24, "3": 34, "4": 3, "5": 3, "6": 2, "7 to 24": 17}, "modes_that_carry_the_most_heat": [{"branch": 3, "at": "q = (0, 1/7, 1/11)", "equivalent_wavevectors": 4, "frequency_cm-1": 28, "speed_km_per_s": 5.4, "lifetime_ps": 22, "percent_of_heat": 1.8}, {"branch": 3, "at": "q = (0, 1/7, 0)", "equivalent_wavevectors": 2, "frequency_cm-1": 27, "speed_km_per_s": 5.7, "lifetime_ps": 31, "percent_of_heat": 1.6}, {"branch": 3, "at": "q = (1/11, 0, 0)", "equivalent_wavevectors": 2, "frequency_cm-1": 29, "speed_km_per_s": 5.6, "lifetime_ps": 24, "percent_of_heat": 1.4}, {"branch": 3, "at": "q = (1/11, 0, −1/11)", "equivalent_wavevectors": 2, "frequency_cm-1": 29, "speed_km_per_s": 5.5, "lifetime_ps": 24, "percent_of_heat": 1.4}, {"branch": 3, "at": "q = (1/11, 1/7, 0)", "equivalent_wavevectors": 4, "frequency_cm-1": 39, "speed_km_per_s": 5.5, "lifetime_ps": 14, "percent_of_heat": 1.3}, {"branch": 3, "at": "q = (1/11, 1/7, −1/11)", "equivalent_wavevectors": 4, "frequency_cm-1": 40, "speed_km_per_s": 5.5, "lifetime_ps": 14, "percent_of_heat": 1.2}, {"branch": 3, "at": "q = (1/11, 1/7, 1/11)", "equivalent_wavevectors": 4, "frequency_cm-1": 40, "speed_km_per_s": 5.3, "lifetime_ps": 12, "percent_of_heat": 0.9}, {"branch": 2, "at": "q = (0, 1/7, 0)", "equivalent_wavevectors": 2, "frequency_cm-1": 16, "speed_km_per_s": 3.4, "lifetime_ps": 43, "percent_of_heat": 0.8}], "heat_capacity_weighted_anharmonic_linewidth_percent_of_frequency": 4.2, "cubic_forces_at_classical_thermal_displacements_percent_of_harmonic": 21, "four_phonon_percent_of_heat_carrying_phonons_scattering": 12, "tunnelling_percent_of_conductivity": 9}, "ground_state": {"method": "r²SCAN+rVV10", "program": "dft", "energy_above_hull_meV_per_atom": 0, "magnetic_order": "none"}, "notes_on_the_results": {"notes": ["The direction of the lowest principal value lies along the normal to a and b.", "The conductivity would be 14% higher without four-phonon scattering, and 4% lower in the relaxation-time approximation.", "Our own correction for the longest sound waves, which phono3py's mesh samples poorly, gives 6% of the conductivity.", "The grains' walls are taken to scatter every phonon. The conductivity in grains includes 0.32 W/(m K) of tunnelling, which was calculated again with the walls' scattering added to the modes' widths. The values by axis within one grain include tunnelling.", "Tunnelling isn't calculated again for the mean values without four-phonon scattering and with one isotope of each element, but is held at 0.32 W/(m K).", "By the fitted force constants, the lowest optical mode at Γ is 119 cm⁻¹, with 100% of its kinetic energy on Cl (97% on Cl2); and the lowest mode of the waves that double the cell, at q = (0, 0, 1/2), is 28 cm⁻¹, moving the atoms mostly along b, with 79% of its kinetic energy on Cl (53% on Cl2 and 26% on Cl1) and 21% on Al. Under 40 cm⁻¹ the fit can be off by tens of cm⁻¹, and can hide a weak instability. A mode can be low because its atoms are heavy, so these shares needn't show which atom is held most loosely.", "At 600 K its phonons are strongly damped. Heat then also shifts their frequencies, which is left out, and can change the value by a third or more.", "A separate calculation of its harmonic spectrum, by frozen waves, found no imaginary mode at its own wavevectors."]}, "run_times": {"this_property": ["Drawing of randomly displaced supercells: 1 s on 4 vCPUs (AMD EPYC).", "r²SCAN+rVV10 single point, 174 runs: from 5 s (24 atoms, 4 k-points) to 16 s (40 atoms, 4 k-points) on 4 vCPUs (AMD EPYC), summing to 35 min.", "r²SCAN+rVV10 single point, 8 runs (40 atoms): from 7 s (9 k-points) to 10 s (2×2×2 k-mesh) on 16 vCPUs (AMD EPYC), summing to 69 s.", "r²SCAN DFPT permittivity and Born charges with their ground state (8 atoms, 60 k-points, further k-points of its own for the field's response): 12 s on 4 vCPUs (Intel Xeon 6975P-C).", "phono3py and FourPhonon, phonon Boltzmann transport with three-phonon scattering and randomly sampled four-phonon processes, after a fit of force constants to given forces (8 atoms, 1,694 three-phonon q-points): 8.6 min on 16 vCPUs (AMD EPYC).", "Together these used 4.9 vCPU-hours."]}}